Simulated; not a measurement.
{"film": "amorphous In–Ga oxide (In:Ga = 3:1)", "defect": "one added O", "series": "Added O atoms in amorphous In–Ga oxide (In:Ga = 3:1), from site to site", "method": "Plane-wave PAW DFT in our DFT code, at the one k-point (¼, ¼, ¼) and at the film's own fixed lattice. r²SCAN found the structures, with the middle of a smooth cutoff at 330 eV in the searches and then at 540 eV. HSE06, DD-PBE0 and HISS are single points at those structures, at 510 eV. DD-PBE0 has 1/ε∞ = 0.255 of exact exchange, by the film's calculated ε∞, and HISS is a double range-separated hybrid. An even number of electrons was relaxed without spin, and then tested for a lower magnetic state in r²SCAN, but in the hybrids only at a peroxide's saddles with a narrow gap. \"HSE06, relaxed\" is no single point, but has each structure converged again in HSE06. At each charge DFT relaxed starting structures about the site. Where a first round of those gave a form of the wanted sort, with an even number of electrons, a learned potential proposed more. The lowest form of that sort was taken, which needn't be the lowest in the cell. Where hops were searched, it then settled, step by step, into any lower minimum that it reaches with its charge kept, either over less than 0.2 eV or, if that minimum is no hop away, by a way no higher than its lowest hop. The film wasn't annealed about it. At −2 the added O is an oxide ion like the rest, and is taken to be the one that is left over when all O are matched to the perfect film's sites by the least movement. At 0 two O are bonded, as a peroxide. The first starts lay within about 3.5 Å of the chosen O, and were followed wherever they relaxed to. The charge −1, which has one hole within 4.2 Å of the added O, was searched from their forms. A single hole counts as trapped if two atoms have at least 0.45 of its spin in r²SCAN, by Hirshfeld's moments. r²SCAN tends to spread a hole, and to distort the film too little about it. It may find none where a hybrid would, and the hybrids' single points may bind one too weakly. That, or a missed form, would make the correlation energy U too low. So a hole was also relaxed in HSE06 directly, with the metals pushed back from one O near the defect, and the spin set there. It began from r²SCAN's lowest minimum, or from the form with no hole, and r²SCAN's starts may include its result. In \"HSE06, relaxed\", levels and comparisons between sites take the lower of the two forms, unless that hole went over 4.2 Å away. Where it's over 0.1 eV the lower, those comparisons leave out the other methods' values that involve this charge, as a film's means always do. They leave out those values in every method where HSE06's hole didn't stay at the defect, and r²SCAN's lies over 0.2 eV above one that spread or went elsewhere. A formation energy has the Fermi level at the same method's conduction edge, counts O from ½O₂ at rest, and has Kumagai and Oba's correction for a charge's images. A level (q/q′) is the Fermi level at which those charges' lowest forms tie. Unless they say otherwise, levels are counted from the same method's conduction edge in the perfect cell, with its atoms at rest, so a positive one is in the band. The valence edge is that cell's highest filled level, and a level under it means that the holes would rather be in the band. Two charges' forms may lie at different places, and what is calculated from both then includes the energy of that move. The edges are from a 2×2×2 mesh through Γ. Electrons that spread over more than a quarter of the atoms are the band's, and give no value. Atoms' charges and spins, lengths and harmonic wavenumbers are r²SCAN's, the last with all but the defect's own atoms held. A free energy adds the ideal gases, those atoms' modes and an O₂'s spin states, less the chosen O's three modes for each O of the film that those atoms include or replace, and no other change in the film's vibrations or edges. To see whether the glass itself had relaxed, each of r²SCAN's forms was undone and relaxed, which can miss a gain. A form one hop away wasn't, and may include one. It's the end of a hop that was recorded, and others may end lower. In, Ga and Zn count as bonded to O, F or N within 2.65, 2.35 and 2.5 Å, and to Cl within 0.35 more. Two anions are bonded within 2.1 Å, or 2.3 with Cl. A metal's count of O leaves out an added O₂. Its bond to O is broken or made if it passes that length by 0.15 Å on both sides. Coordinates are in Å from the middle of the defect's anions, or from the O that has most of a lone hole, as are a form's distances to the chosen site and to other forms. The film's change leaves out any atom that is added or taken out, with its bonds.", "film's_making": "The film is modelled by 8 cubic, periodic and stoichiometric cells of 180 atoms, with no surface and no hydrogen of their own. A learned potential cooled each from a melt, at 10 K/ps from 1,900 to 700 K, at no pressure. r²SCAN relaxed the cells to zero pressure, though a cube keeps a shear stress of about 1 GPa, and aged them: it put a vacancy (neutral, and +2) or a proton at each O, or a hydride beside each metal atom, relaxed, undid that and relaxed again, and kept any form that was over 0.04 eV lower with no O–O or metal–metal bond. A wider search can still find lower ones. A sputtered or ALD film isn't made so, and its structure may differ.", "known_errors": "At 30 sites of ten such defects in three compositions, r²SCAN's search was repeated with up to twice the starts and other random shakes. Of their 55 forms, 51 kept their energy within 0.05 eV. The other four differed by 0.3 to 0.5 eV (20 to 35% of r²SCAN's mean gap), two each way, so a search can miss a lower form. In cells four times as large, relaxed again in r²SCAN at the lower cutoff and with no new search, 55 formation energies moved by 0.13 eV, and 39 levels by 0.12 (root mean squares; both about 9% of that gap). Those of charged added O, of two holes and of two trapped electrons moved by up to 0.5. At the same structures, 16 r²SCAN levels differed in VASP by 0.04 eV, and 47 formation energies by 0.08 (root mean squares; 3 and 6% of that gap). From each method's conduction edge, 27 two-electron levels of added O, and of N, F or Cl in an O's place, lay on average 0.60 eV higher in r²SCAN than in the RPA with G₀W₀'s edge, and 0.42 higher in HSE06 (20 and 14% of G₀W₀'s gap). DD-PBE0's and HISS's differed from the RPA's by 2 and 4% of it (root mean squares).", "lab_check": "No energy or level of this defect in an amorphous film was compared with a measurement, so those and their trends with composition are unchecked. We found no sound measured energy of a peroxide of In, Ga or Zn. In crystals, the enthalpies of making Li₂O₂, SrO₂ and BaO₂ from their metals' oxides and O₂ were compared with measured ones, at 298 K and with r²SCAN's harmonic modes. HSE06's were too high by 0.29 eV for each added O (a root mean square; 49% of their size), which misses our bar of 0.2 eV, DD-PBE0's by 49%, HISS's by 41% and r²SCAN's by 27%. HSE06's changes between metals were off by 17% of the measured changes, within our bar of 50%. HSE06's gap of amorphous InGaZnO₄ is 21% under measured ones, and DD-PBE0's and HISS's are 8 to 9% over.", "cell": {"atoms": "In54 Ga18 O108", "side_Å": 13.26, "film's_density_g/cm³": 6.51}, "site": "cell 4, site 122, an O that was chosen at random, apart from its cell's others", "cell's_gap_eV": {"r²SCAN": 1.29, "HSE06": 2.25, "DD-PBE0": 2.99, "HISS": 3.19, "HSE06, relaxed": 2.3}, "calculated_static_permittivity_in_the_correction": 15.0, "charges": [{"charge": "0", "starting_structures": "51", "it_is": "a peroxide ion", "bonds": ["O–O at 1.461 Å"], "its_anions": [{"atom": "O", "its_metals_(and_how_many_O_each_has)": "In at 2.11 Å (4 O), In at 2.13 Å (6 O)", "Bader_charge_e": -0.68}, {"atom": "O", "its_metals_(and_how_many_O_each_has)": "In at 2.12 Å (6 O), Ga at 2.14 Å (6 O)", "Bader_charge_e": -0.71}], "from_the_chosen_site_Å": 3.37, "film's_change": {"furthest_move": "In by 1.28 Å", "move_over_0.5_Å": "1 In, 6 O and 1 Ga", "bonds_broken": "5 In–O and 2 Ga–O", "bonds_made": "3 In–O and 1 Ga–O"}, "atoms_within_3.5_Å_xyz": "O 0.03 0.59 0.42; O -0.03 -0.59 -0.42; In 0.80 -0.20 2.22; In 0.74 2.23 -0.74; In -0.83 -2.38 0.41; Ga 1.54 -1.43 -1.62; O 1.92 0.84 -1.87; O 0.65 -2.26 2.01; O 0.39 -1.00 -3.04; O 0.90 -3.05 -0.78; O 2.99 -1.32 -0.37; Ga -1.43 -1.10 -2.80; O -3.31 0.32 0.69; O -1.83 -2.43 -1.57; O -0.83 0.09 3.33; O -2.33 0.48 -2.54", "its_own_atoms'_wavenumbers_cm⁻¹": [934, 543, 462, 297, 219, 199], "formation_energy_eV": {"r²SCAN": 1.1, "HSE06": 1.12, "DD-PBE0": 1.12, "HISS": 0.95, "HSE06, relaxed": 1.09}, "to_add_for_a_free_energy_eV": {"against": "0.2 bar of O₂", "100 °C": 0.37}}, {"charge": "−1", "starting_structures": "17, of which 5 trapped their charge on other atoms", "its_anions": [{"atom": "O", "its_metals_(and_how_many_O_each_has)": "In at 2.21 Å (5 O), In at 2.22 Å (6 O), Ga at 2.26 Å (5 O), In at 2.27 Å (5 O)", "Bader_charge_e": -1.03, "spin": 0.48}], "atoms_with_at_least_0.1_of_the_hole's_spin": [{"atom": "O", "its_metals_(and_how_many_O_each_has)": "In at 2.21 Å (5 O), In at 2.22 Å (6 O), Ga at 2.26 Å (5 O), In at 2.27 Å (5 O)", "Bader_charge_e": -1.03, "spin": 0.48, "is_the_defect's_own_atom": true}, {"atom": "O", "its_metals_(and_how_many_O_each_has)": "Ga at 1.86 Å (4 O), Ga at 1.95 Å (5 O), Ga at 2.05 Å (5 O)", "Bader_charge_e": -1.1, "spin": 0.36, "from_the_first_Å": 2.16, "is_the_defect's_own_atom": false}], "from_the_chosen_site_Å": 5.27, "film's_change": {"furthest_move": "In by 0.95 Å", "move_over_0.5_Å": "3 In, 10 O and 1 Ga", "bonds_broken": "8 In–O and 1 Ga–O", "bonds_made": "7 In–O and 2 Ga–O"}, "atoms_within_3.5_Å_xyz": "O 0.00 0.00 0.00; O 0.73 1.93 0.65; In -0.78 -1.55 1.36; In 1.59 -0.29 -1.53; Ga 1.69 0.43 1.43; In -1.82 0.05 -1.35; O -2.02 -1.69 -0.29; O 0.99 -1.10 2.22; O -0.24 0.57 -2.63; Ga -1.04 2.39 0.96; O 1.12 -2.38 -1.11; O -2.32 1.72 -0.20; O 2.97 -0.05 0.16; O 2.34 1.72 -1.83", "formation_energy_eV": {"r²SCAN": 0.36, "HSE06": 0.51, "DD-PBE0": 0.17, "HISS": -0.1, "HSE06, relaxed": 0.47}, "of_which_the_images'_correction_in_r²SCAN_eV": 0.03, "the_hole_as_it_relaxed_in_HSE06_directly,_with_that_method's_lengths_and_spins": {"its_anions": [{"atom": "O", "its_metals_(and_how_many_O_each_has)": "In at 2.24 Å (6 O), Ga at 2.25 Å (5 O), In at 2.26 Å (5 O), In at 2.26 Å (5 O)", "spin": 0.56}], "atoms_with_at_least_0.1_of_the_hole's_spin": [{"atom": "O", "its_metals_(and_how_many_O_each_has)": "In at 2.24 Å (6 O), Ga at 2.25 Å (5 O), In at 2.26 Å (5 O), In at 2.26 Å (5 O)", "spin": 0.56, "is_the_defect's_own_atom": true}, {"atom": "O", "its_metals_(and_how_many_O_each_has)": "Ga at 1.85 Å (4 O), Ga at 1.95 Å (5 O), Ga at 2.06 Å (5 O)", "spin": 0.35, "from_the_first_Å": 2.12, "is_the_defect's_own_atom": false}], "from_the_chosen_site_Å": 5.28, "from_the_other_charges'_forms_Å": {"0": 2.0, "−2": 0.0}, "film's_change": {"furthest_move": "In by 0.98 Å", "move_over_0.5_Å": "3 In, 9 O and 2 Ga", "bonds_broken": "8 In–O and 2 Ga–O", "bonds_made": "7 In–O and 2 Ga–O"}, "formation_energy_eV": {"HSE06, relaxed": 0.47}}}, {"charge": "−2", "starting_structures": "39", "it_is": "an oxide ion", "its_anions": [{"atom": "O", "its_metals_(and_how_many_O_each_has)": "Ga at 2.11 Å (5 O), In at 2.14 Å (5 O), In at 2.18 Å (6 O), In at 2.22 Å (5 O)", "Bader_charge_e": -1.32}], "from_the_chosen_site_Å": 5.28, "film's_change": {"furthest_move": "In by 0.97 Å", "move_over_0.5_Å": "3 In, 13 O and 2 Ga", "bonds_broken": "9 In–O and 1 Ga–O", "bonds_made": "7 In–O and 2 Ga–O"}, "atoms_within_3.5_Å_xyz": "O 0.00 0.00 0.00; Ga 1.54 0.53 1.34; In -0.78 -1.53 1.28; In 1.54 -0.30 -1.51; In -1.79 0.05 -1.31; O 0.82 2.26 0.77; O 0.94 -1.02 2.23; O -2.13 -1.69 -0.33; O -0.29 0.58 -2.67; Ga -1.00 2.42 0.92; O 1.11 -2.44 -1.12; O -2.30 1.77 -0.24; O 2.94 -0.01 0.16; O 2.24 1.71 -1.88", "its_own_atoms'_wavenumbers_cm⁻¹": [501, 453, 362], "highest_filled_Kohn–Sham_level,_where_it's_over_the_valence_edge_and_lies_at_the_defect,_from_the_conduction_edge_eV": {"HSE06": -1.88, "DD-PBE0": -2.61, "HISS": -2.82, "HSE06, relaxed": -1.91}, "formation_energy_eV": {"r²SCAN": -0.31, "HSE06": -0.51, "DD-PBE0": -1.17, "HISS": -1.68, "HSE06, relaxed": -0.57}, "of_which_the_images'_correction_in_r²SCAN_eV": 0.25, "to_add_for_a_free_energy_eV": {"against": "0.2 bar of O₂"}}], "between_the_charges'_forms_in_r²SCAN_Å": {"0 and −1": 2.0, "0 and −2": 2.0, "−1 and −2": 0.1}, "levels_from_the_conduction_edge_eV": {"(0/−2)": {"r²SCAN": -0.71, "HSE06": -0.82, "DD-PBE0": -1.15, "HISS": -1.31, "HSE06, relaxed": -0.83}, "(0/−1)": {"r²SCAN": -0.74, "HSE06": -0.62, "DD-PBE0": -0.94, "HISS": -1.05, "HSE06, relaxed": -0.62}, "(−1/−2)": {"r²SCAN": -0.67, "HSE06": -1.02, "DD-PBE0": -1.35, "HISS": -1.58, "HSE06, relaxed": -1.05}}, "those_levels_over_the_valence_edge_eV": {"(0/−2)": {"r²SCAN": 0.59, "HSE06": 1.44, "DD-PBE0": 1.84, "HISS": 1.87, "HSE06, relaxed": 1.46}, "(0/−1)": {"r²SCAN": 0.55, "HSE06": 1.64, "DD-PBE0": 2.05, "HISS": 2.14, "HSE06, relaxed": 1.68}, "(−1/−2)": {"r²SCAN": 0.63, "HSE06": 1.23, "DD-PBE0": 1.64, "HISS": 1.61, "HSE06, relaxed": 1.25}}, "correlation_energy_U,_the_second_electron's_level_less_the_first's_eV": {"r²SCAN": 0.07, "HSE06": -0.4, "DD-PBE0": -0.4, "HISS": -0.53, "HSE06, relaxed": -0.43}, "stablest_of_these_charges_at_the_conduction_edge,_before_any_hop": {"r²SCAN": "−2", "HSE06": "−2", "DD-PBE0": "−2", "HISS": "−2", "HSE06, relaxed": "−2"}, "those_methods_agree_on_it": true, "notes": ["At charge −2, this is the form into which it settled while its hops were searched, 0.14 eV under the first search's lowest in r²SCAN.", "At charge 0, the film doesn't go back once the defect is undone, but in r²SCAN stays 0.20 eV over where it began.", "At charge −1, the film doesn't go back once the defect is undone, but in r²SCAN stays 0.17 eV over where it began.", "At charge −2, the film doesn't go back once the defect is undone, but in r²SCAN stays 0.17 eV over where it began."], "note_on_the_runs": "A run of rough relaxations has up to four, with the time of all and the steps of the longest.", "run_times": ["rough r²SCAN relaxations of a search, in our DFT code, 49 runs (180 to 181 atoms): 165 to 1,890 s each on 4 vCPUs (AMD EPYC, AMD EPYC 9755, Intel Xeon).", "relaxations with a learned potential, and not DFT, 2 runs (181 atoms): 9 s each on one shared H100.", "r²SCAN relaxation and single point, in our DFT code, 10 runs (180 to 181 atoms): 258 to 800 s each on 8 vCPUs (AMD EPYC, AMD EPYC 9755, Intel Xeon).", "single points in HSE06, DD-PBE0, HISS, with the search for lower states, in our DFT code, 5 runs (181 atoms): 39 to 130 s each on one H100.", "HSE06 relaxation and single point, in our DFT code, 7 runs (181 atoms): 22 to 60 s each on one H100.", "r²SCAN force constants by finite differences, in our DFT code, 4 runs (180 to 181 atoms): 199 to 1,038 s each on 8 vCPUs (AMD EPYC, AMD EPYC 9755, Intel Xeon).", "the molecule O₂ in each method, in our DFT code (2 atoms): 43 s on one H200.", "rough r²SCAN relaxations of a search, in our DFT code (180 atoms): 8 s on one H200.", "r²SCAN relaxation and single point, in our DFT code (180 atoms): 12 s on one H200.", "single points in HSE06, DD-PBE0, HISS, with the search for lower states, in our DFT code (180 atoms): 41 s on one H200.", "HSE06 relaxation and single point, in our DFT code (180 atoms): 24 s on one H200.", "single points in r²SCAN, HSE06, DD-PBE0, HISS, with the search for lower states, in our DFT code (180 atoms): 150 s on one H200.", "single points in HSE06, with the search for lower states, in our DFT code (180 atoms): 41 s on one H200."]}